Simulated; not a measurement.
{"formula": "Cu2ZnSiSe4", "space_group": "Pmn2_1", "property": "point defect", "of": {"defect": "Zn on Si's site"}, "method": {"name": "r²SCAN supercell at one k-point, searched from several starting structures in PBEsol, corrected for its size, and set against HSE06's band edges, with the energies of the states that are stable or nearly so from a larger supercell of 160 atoms", "program": "VASP 6.6.1, with our DFT code for the band edges and the permittivity, and pydefect 0.10.1 for the correction", "known_error": "This sort of defect wasn't checked systematically, but donors' levels deeper than 0.1 eV were 0.4 eV from measured ones on average, and anion vacancies' 0.6 eV; formation energies were 0.5 eV off for Schottky and Frenkel pairs, nearly all in halides, and a like calculation of neutral oxygen vacancies was 0.8 eV off; those tests had no larger supercell."}, "notes": ["Charges from 0 to −2 were calculated, in a supercell of 64 atoms whose images lie 12.1 Å apart. There, at one mean-value k-point, away from Γ, VASP relaxed twelve defect structures with PBEsol, and then, with r²SCAN, the best at each charge that the defect held. A relaxation stops, often at its first step in the second functional, once it is predicted to gain under 4 meV more in the first or 8 meV in the second, and that gain is counted. One that runs out of steps may have up to 50 meV left. The size correction (after Kumagai and Oba) uses a static permittivity of 9.5 to 10.4 by axis.", "The remaining notes are on the crystal's structure and ground state.", "r²SCAN puts Cu's and Ag's filled d levels too high, so such a compound's gap is typically 0.6 to 1.1 eV too narrow, and can close."], "caution": "Some of these results are doubtful; see the notes after them.", "values": {"host_band_gap_eV": 1.68, "stable_charges": [0, -1, -2], "further_charges_may_be_stable": true, "transition_levels": [{"charges": "0/-1", "above_valence_band_eV": 0.09, "below_conduction_band_eV": 1.58, "kind": "probably a shallow acceptor"}, {"charges": "-1/-2", "above_valence_band_eV": 0.41, "below_conduction_band_eV": 1.26}], "formation_energy_with_fermi_level_at_valence_band_top_eV": {"0": 2.07, "-1": 2.16, "-2": 2.57}, "formation_energy_with_fermi_level_in_mid_gap_eV": 0.9, "growth_for_these_energies": {"favours_the_defect": "most", "chemical_potentials_from_elements_at_0_K_eV": {"Zn": -1.08, "Si": -0.33}, "in_equilibrium_with": ["solid ZnSe from the Materials Project", "solid Cu₃SiSe₄ from OQMD"]}, "unpaired_electrons": {"0": 0, "-1": 1, "-2": 0}}, "structure": {"cell": {"a": 7.738, "b": 6.772, "c": 6.452}, "sites": [["Cu", "4b", 0.2478, 0.1732, 0], ["Zn", "2a", 0, 0.3484, 0.4898], ["Si", "2a", 0, 0.6687, 0.9899], ["Se", "2a", 0, 0.3493, 0.8726], ["Se", "2a", 0, 0.6813, 0.3471], ["Se", "4b", 0.2399, 0.8369, 0.8703]], "relaxed_in": "r²SCAN", "starting_structure": "a calculated one from the Materials Project"}, "ground_state": {"method": "r²SCAN", "program": "our DFT code", "energy_above_hull_meV_per_atom": 4, "magnetic_order": "none"}, "notes_on_the_results": {"notes": ["Aligned by the mean electrostatic potential, HSE06's valence-band top lies 0.59 eV below r²SCAN's, and its conduction-band bottom 0.16 eV above r²SCAN's, whose gap is 0.92 eV with the supercell's settings. Unless it is said below, a deep level stays put while those edges move, so its depth changes by that edge's shift.", "With r²SCAN, VASP also relaxed the states that are stable or nearly so in a larger supercell, of 160 atoms whose images lie 15.5 Å apart, and corrected them likewise. That changed their energies by +0.04 eV at 0, +0.01 eV at −1 and −0.03 eV at −2. The results include those changes, while the structures, the relaxation that follows a capture and any other state's energy are the first cell's. Counting from the valence-band top, the first cell alone gave (0/−1) at 0.12 eV; (−1/−2) at 0.44 eV.", "At a charge of 0 and −1 the hole has a wide orbital made of the band's own states, so that hole's energy is counted from the valence-band top, and moves with it from r²SCAN to HSE06.", "At a charge of −2, it has 4 Se at 2.40 to 2.43 Å, where Si had 4 Se at 2.30 Å. At a charge of −1, with one unpaired electron, it has 4 Se at 2.40 to 2.43 Å, where Si had 4 Se at 2.30 Å. At a charge of 0, it has 4 Se at 2.39 to 2.43 Å, where Si had 4 Se at 2.30 Å.", "These energies put the crystal 4 meV per atom above its competing phases of other formulas, which is within the functional's error, so it is taken as level with them, which narrows the chemical potentials' range or fixes them.", "The following capture's numbers are only for information, and aren't settled, since a carrier has a wide orbital, which so small a cell confines. At a charge of −1 the defect can capture an electron from the conduction-band bottom, which frees 1.26 eV. The atoms then move, by 0.5 amu^½ Å in mass-weighted distance, and give 0.05 eV to phonons, so the emission peaks at 1.22 eV. Of that relaxation, 0.04 eV is the correction for the cell's size, mostly for the ions' polarisation beyond it. The motion and its forces are only those within the cell. They relax too little within the cell for the phonons' energy to be told from noise, but by a classical estimate the band is 0.12 eV wide at half its height at 300 K. As it came, that energy is 23 meV, for a Huang–Rhys factor of 2.1, which is only for information. The two states' parabolas cross 7.6 eV up, which is the classical barrier to capture without light. Any error in HSE06's gap passes into these energies.", "No run was made at a positive charge, since the search stops where PBEsol shows no level of the defect's own for more holes, so such a state isn't ruled out.", "With the Fermi level less than 0.39 eV below the conduction-band bottom its energy is below zero, so it would form until it had pushed the Fermi level back.", "The level (0/−1) is probably shallow, since nearly all of its depth is the correction for the cell's size. Only the nearest neighbours are listed, so longer bonds may be left out.", "Another form of this crystal is 4 meV per atom lower, so this one may be unstable to a distortion that this supercell can't hold."]}, "run_times": {"this_property": ["Our DFT code, r²SCAN single point (16 atoms, 36 k-points): 20 s on 4 vCPUs (AMD EPYC).", "Our DFT code, HSE06 single point with band energies (16 atoms, 54 k-points, bands at 3 k-points): 4.3 min on 16 vCPUs (AMD EPYC).", "Our DFT code, r²SCAN single point with band energies (16 atoms, 54 k-points, bands at 4 k-points): 31 s on 4 vCPUs (Intel Xeon).", "Our DFT code, r²SCAN DFPT Γ-point phonons, permittivity and Born charges with their ground state (16 atoms, 72 k-points, further k-points of its own for the field's response): 24 min on 4 vCPUs (Intel Xeon Platinum 8259CL).", "pydefect, finite-size charge corrections, 9 runs: 1 to 3 s each on 4 vCPUs, summing to 19 s.", "Its runs, timed or not, include those on the perfect crystal, and any on an element, but not those behind its hull of competing phases."]}}